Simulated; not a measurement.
{"formula": "Nb3Au2", "space_group": "I4/mmm", "property": "vacancy", "of": {"defect": "Au vacancy", "charge": 0}, "method": {"name": "r²SCAN supercell, relaxed in a fixed cell", "program": "dft", "known_error": "In 25 pure metals the vacancy's energy was 0.3 eV from the measured one on average and up to 1.1 eV off; no alloy or metallic compound was checked, and of magnetic compounds only two oxides, whose O vacancies were 0.3 and 0.9 eV too high."}, "notes": ["It is in a supercell of 50 atoms that repeats every 9.3 Å.", "In the compound the chemical potential of Au is at most its element's, and wherever it is lower, the vacancy costs less by as much.", "The values leave out spin–orbit coupling."], "structure": {"cell": {"a": 3.403, "c": 15.275}, "sites": [["Nb", "2a", 0, 0, 0], ["Nb", "4e", 0, 0, 0.3999], ["Au", "4e", 0, 0, 0.1995]], "relaxed_in": "r²SCAN", "starting_structure": "a measured one from the Crystallography Open Database"}, "values": {"formation_energy_with_its_atom_put_in_its_element_eV": 1.79, "the_same_with_no_atom_moved_eV": 1.99, "element_as": "fcc Au (space group Fm-3m)", "change_of_net_moment_muB": 0.0}, "ground_state": {"method": "r²SCAN", "program": "dft", "energy_above_hull_meV_per_atom": 0, "magnetic_order": "none"}, "notes_on_the_results": {"notes": ["Relaxing moves the nearest atoms: 6 Nb by between 0.09 Å inwards and 0.05 Å outwards; 8 Au by 0.06 Å inwards on average.", "A learned potential (PET-OMat) gave DFT its first guess, and found no other low minimum by pushing the atoms around this vacancy."]}, "run_times": {"this_property": ["The learned potential PET-OMat, relaxations of a supercell with a vacancy (49 atoms, 1 defect position): 22 s on 16 vCPUs (Intel Xeon).", "r²SCAN relaxation in a fixed cell, 2 runs (18 k-points): 2.6 min (50 atoms, 3 steps) and 4.7 min (49 atoms, 4 steps) on 16 vCPUs (AMD EPYC).", "r²SCAN single point, 5 runs: from 23 s (5 atoms, 1,680 k-points) to 20 min (49 atoms, 168 k-points) on 16 vCPUs (AMD EPYC), summing to 28 min.", "r²SCAN single point (5 atoms, 180 k-points): 5 s on 4 vCPUs (AMD EPYC).", "Together these used 9.6 vCPU-hours.", "Its runs, timed or not, include those on the perfect crystal, but not any shared ones behind its element's energy."]}}